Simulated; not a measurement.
{"formula": "NbFeAs", "space_group": "F-43m", "property": "orbital make-up of the electronic states", "method": {"name": "r²SCAN, with Löwdin's projections of the states", "program": "our DFT code", "known_error": "In our tests on 61 crystals, our DFT code and VASP agreed within 0.05 eV on a centre and 1 point on a share nine times in ten, but another choice of orbitals often changes a share by 10 to 60% of itself, and typically moves a centre by 0.1 eV, or by 0.3 for an early metal's d and 0.7 for a metal's p."}, "notes": ["Our DFT code projects the states on free atoms' orbitals, made orthogonal by Löwdin's method, and our own script averages over energy, so counts and shares are approximate.", "A shell's centre is the mean energy of the middle 80% of its filled states, over all its element's atoms, and its marks are the means around their 10% and 90% points. Its count includes its share of the bonds, so a formally empty shell has one too.", "Energies are from the valence-band top, and states are counted down to −12 eV, or −17 for Nb 4d, As 4s and As 4p. A shell may have gaps between its marks, so its centre is a mean and needn't be a level. Weight in a distant band can pull a mark far out, and the centre too.", "The shares of the highest filled and the lowest empty state are means over any states that are degenerate with them. Those within 0.3 eV can differ, since a flatter band nearby can outweigh that state.", "The rest of the states lies in shells that aren't named, such as most elements' outer s, or in no orbital, as between the atoms. Most metals' empty p shells aren't projected on, so their neighbours' counts and shares take in part of that weight.", "The remaining notes are on the crystal's structure and ground state.", "r²SCAN puts the magnetic metals Cr, Fe and Co too low in energy beside many of their compounds, so one that has been made can seem unstable, most of all where that element is among its competing phases."], "values": {"filled_shells": {"Nb 4d": {"electrons_per_atom": 4.3, "centre_eV": -2.46, "lower_mark_eV": -6.2, "upper_mark_eV": -0.9}, "Fe 3d": {"electrons_per_atom": 7.1, "centre_eV": -1.48, "lower_mark_eV": -3.7, "upper_mark_eV": -0.6}, "As 4s": {"electrons_per_atom": 1.5, "centre_eV": -11.94, "lower_mark_eV": -12.5, "upper_mark_eV": -9.7}, "As 4p": {"electrons_per_atom": 3.7, "centre_eV": -4.26, "lower_mark_eV": -5.8, "upper_mark_eV": -1.5}}, "shares_within_0.3_eV_of_the_valence_band_top_percent": {"Fe 3d": 71, "Nb 4d": 15, "As 4p": 8, "the rest": 7}, "shares_within_0.3_eV_of_the_conduction_band_bottom_percent": {"Nb 4d": 91, "Fe 3d": 4, "As 4p": 3, "the rest": 2}, "shares_of_the_highest_filled_state_percent": {"Fe 3d": 73, "Nb 4d": 14, "As 4p": 7, "the rest": 7}, "shares_of_the_lowest_empty_state_percent": {"Nb 4d": 98, "the rest": 2}}, "structure": {"cell": {"a": 5.663}, "sites": [["Nb", "4a", 0, 0, 0], ["Fe", "4c", 0.25, 0.25, 0.25], ["As", "4b", 0.5, 0.5, 0.5]], "relaxed_in": "r²SCAN", "starting_structure": "a calculated one from the Alexandria database"}, "ground_state": {"method": "r²SCAN", "program": "our DFT code", "energy_above_hull_meV_per_atom": 79, "magnetic_order": "none"}, "notes_on_the_results": {"notes": ["The remaining notes are on the crystal's structure and ground state.", "At its size, the gap in r²SCAN is typically 20 to 40% too narrow, by our tests, and can be under half the real one."]}, "run_times": {"this_property": ["Our DFT code, r²SCAN single point with density of states (3 atoms, 9×9×9 k-mesh, 17×17×17 k-mesh for the density of states): 11 s on 4 vCPUs (AMD EPYC)."]}}